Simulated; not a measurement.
{"formula": "FeSi2", "space_group": "P4/mmm", "property": "dilute substitutional solute", "of": {"solute": "Mg"}, "method": {"name": "r²SCAN supercell, relaxed in a fixed cell and corrected for its strain", "program": "dft", "known_error": "In pure non-magnetic metals, plain r²SCAN missed 22 measured heats of solution by 0.13 eV on average and up to 0.5, 32 changes of volume by 0.6 Å³ and up to 3.8, with transition metals' the worst, and 18 bindings with a vacancy by 0.07 eV and up to 0.2, and all three heats at saturation were 0.3 to 0.7 eV too high; no compound was checked; no magnet was checked in this functional."}, "notes": ["Those differ slightly, which adds to the error of any difference between the runs, and can by itself fail a check.", "One atom of Mg took the place of one of Si or Fe in a ferromagnetic supercell of 54 atoms that repeats every 9.5 Å, and the atoms were relaxed in the fixed cell. Each of two unlike sites was calculated.", "The remaining notes are on the crystal's structure and ground state.", "A real form can lie above another if it is made at high pressure or temperature. DFT can also misrank two forms, as r²SCAN puts rutile above anatase, and hcp Co above bcc.", "r²SCAN puts the magnetic metals Cr, Fe and Co too low in energy beside many of their compounds, so one that has been made can seem unstable, most of all where that element is among its competing phases."], "caution": "The crystal's structure or ground state is in some doubt; see the notes after the results.", "values": {"replaces": "Si", "heat_of_solution_from_its_element_eV": 0.62, "chemical_potential_of_the_replaced_atom_for_that_heat_from_its_element_eV": -0.09, "heat_of_solution_at_saturation_eV": 0.88, "change_of_volume_Å3_per_solute_atom": 6.0}, "structure": {"cell": {"a": 2.684, "c": 5.102}, "sites": [["Fe", "1a", 0, 0, 0], ["Si", "2h", 0.5, 0.5, 0.2708]], "relaxed_in": "r²SCAN", "starting_structure": "a calculated one from the Materials Project"}, "ground_state": {"method": "r²SCAN", "program": "dft", "energy_above_hull_meV_per_atom": 71, "magnetic_order": "ferromagnetic", "kind_of_order_is_decided_in_this_method": false}, "notes_on_the_results": {"notes": ["Its heat of solution on Si is 0.62 eV, counted from hcp Mg (space group P6_3/mmc). That is for the growth of the host that favours the solute most, with a chemical potential, counted from the element at 0 K, of −0.09 eV for Si, in equilibrium with solid FeSi from the Materials Project. The heat would be 2.42 eV on Fe, in the growth that favours each. So those differences needn't be site preferences. The Mg prefers the site of Si to that of Fe by 1.98 eV where the host is grown poorest in Si, and the site of Si to that of Fe by 1.72 eV where it is poorest in Fe. At saturation the heat on Si is 0.88 eV, with chemical potentials, counted from the elements at 0 K, of −0.26 eV for Mg and −0.09 eV for Si, in equilibrium with solid FeSi from the Materials Project and solid Mg₂Si from the Materials Project. The higher the heat at saturation, the less dissolves.", "With the Mg on Si, relaxing moves the nearest atoms: 6 Si by between 0.04 Å inwards and 0.14 Å outwards; 4 Fe by 0.10 Å outwards. The Mg ends 0.10 Å off the site, and as nearest neighbours has 6 Si at 2.37 to 2.83 Å and 4 Fe at 2.51 Å. By the cell's stress and the host's bulk modulus, each atom of Mg would swell the crystal by 6.0 Å³, or 49% of a mean atom's volume. For the fixed cell's strain, 0.02 eV has been taken off its energy there. The Mg has next to no moment. It changes the crystal's net moment by −2.61 μB. The supercell loses most of its net moment, so a lone defect's effect on the moment may be very different.", "On Fe the Mg would change the volume by +12.6 Å³, and has 8 Si at 2.50 Å and 4 Fe at 2.66 Å.", "No site between the atoms was calculated. Each cell was relaxed again after the Mg had been pushed 0.3 Å off its place, so that no symmetry could hold it. That gained no more than 0.02 eV. A lower form may still have been missed. Zero-point motion and the entropy of vibrations are left out.", "The remaining notes are on the crystal's structure and ground state.", "The crystal lies 71 meV per atom above another structure of this formula, a measured one (COD 2106045) in space group Cmce.", "The magnetic order is undecided, since the lowest states are too close to rank with confidence. DFT often gives a metal weak moments that the real one lacks, so this one's may not be real."]}, "run_times": {"this_property": ["Choice of a supercell: 2 s on 16 vCPUs (Intel Xeon).", "r²SCAN single point, 3 runs (3 atoms, 3,888 k-points, spin-polarised): 10 to 13 s each on 4 vCPUs, summing to 35 s.", "r²SCAN single point, 3 runs (54 atoms, 6×6×6 k-mesh, spin-polarised): 69 s to 2.7 min each on 16 vCPUs (AMD EPYC), summing to 6.2 min.", "r²SCAN relaxation in a fixed cell, 2 runs (54 atoms, 3×3×3 k-mesh, spin-polarised): 2.0 min (6 steps) and 4.6 min (8 steps) on 4 vCPUs.", "r²SCAN relaxation in a fixed cell (54 atoms, 3×3×3 k-mesh, spin-polarised, 13 steps): 7 s on one H100 GPU.", "r²SCAN relaxation in a fixed cell (54 atoms, 3×3×3 k-mesh, spin-polarised, 4 steps): 57 s on 16 vCPUs (AMD EPYC).", "r²SCAN single point (54 atoms, 6×6×6 k-mesh, spin-polarised): 2.9 min on 16 vCPUs (AMD EPYC).", "r²SCAN relaxation in a fixed cell, 2 runs (54 atoms, 3×3×3 k-mesh, spin-polarised, 5 steps): 1.7 to 1.9 min each on 16 vCPUs.", "Together these used 4.1 vCPU-hours and 7 s of an H100.", "Its runs, timed or not, include those on the perfect crystal, but not any shared ones behind its elements' energies and its competing phases."]}}